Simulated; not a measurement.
{"formula": "Ca3Mn(SO4)2(OH)6·3H2O", "space_group": "P6_3/mmc", "property": "lattice thermal conductivity", "of": {"temperature_K": 600}, "method": {"name": "the phonons' Boltzmann equation with three-phonon, four-phonon and isotope scattering but none by spins, and wave-like tunnelling between branches, on forces from r²SCAN+U", "program": "The DFT code, phono3py 4.13 and FourPhonon 1.3, with our own scripts for the force constants", "known_error": "In our tests near 300 K, some in PBEsol, crystals that were too anharmonic for this method or had imaginary modes came out at 0.3 to 4 times the measured value."}, "notes": ["The forces are those of the antiferromagnetic state that was calculated, at 0 K. Heat that the spins carry is left out, and so is their scattering of phonons. That scattering would lower the lattice's part, above all where the spins are disordered. In our test at 300 K, MnF₂, MnO and MnTe, and NiO and Fe₂O₃ with a U, came out at 0.7 to 1.4 times their measured conductivities, but Cr₂O₃ at 3.4 times.", "An element's sites are numbered in the order in which the structure lists them.", "Wavevectors q are in the reciprocal axes of the conventional cell.", "The remaining notes are on the crystal's structure and ground state.", "The crystal's relaxation began in space group P-62c with 70 atoms in the primitive cell, and ended within 0.03 Å of the higher symmetry of space group P6_3/mmc.", "In our tests on oxides, the gap in r²SCAN with a U missed measured ones by 0.5 eV on average, and was about as often too wide as too narrow.", "r²SCAN+U can choose the wrong magnetic order, or give one to a crystal that really has none."], "caution": "Some of these results are doubtful; see the notes after them.", "structure": {"cell": {"a": 8.484, "c": 10.794}, "sites": [["Ca", "6h", 0.1514, 0.3028, 0.25], ["Mn", "2a", 0, 0, 0], ["H", "12k", 0.156, 0.312, 0.5584], ["H", "12k", 0.4495, 0.899, 0.6808], ["S", "4f", "1/3", "2/3", 0.025], ["O", "4f", "1/3", "2/3", 0.6125], ["O", "6h", 0.5076, 0.0152, 0.25], ["O", "12k", 0.1017, 0.2034, 0.6105], ["O", "12k", 0.2381, 0.4762, 0.0683]], "relaxed_in": "r²SCAN+U (U = 1.7 eV on Mn)", "starting_structure": "a measured one from the Crystallography Open Database"}, "values": {"conductivity_W_per_m_K": null}, "ground_state": {"method": "r²SCAN+U", "program": "dft", "energy_above_hull_meV_per_atom": 0, "magnetic_order": "antiferromagnetic", "kind_of_order_is_decided_in_this_method": false}, "notes_on_the_results": {"notes": ["The conductivity isn't settled, since the calculation gives its phonons a mean width of 33.1% of their frequencies, counting none as over 100%, which is too wide for the method, whose limit is 8%. That width may be the method's error, since the crystal has stiff bonds, with phonons up to 3590 cm⁻¹, and where such bonds swing, as in a molecular ion, this method can overstate four-phonon scattering. Without four-phonon scattering, whose calculated rates are unsure once they are so high, the mean width would be 7.8%. The fitted force constants give no imaginary phonon.", "The solution itself came to 1.49 W/(m K), as a mean over directions. That and the figures below may be far off, and count as no values. In our tests, crystals that were too anharmonic mostly came out at 0.4 to 0.9 times their measured conductivities, but CuI at 4 times. The force constants were fitted to the forces in 20 randomly displaced supercells, with Born charges found by perturbation theory with PBEsol+U, on the crystal as relaxed in that, with a U of 3.9 eV on Mn.", "By direction, the solution came to 1.31 W/(m K) in the plane of a and b, and 1.84 along c.", "The heat capacity is 3.25 MJ/(m³ K). In displacements as large as classical thermal motion's, the cubic forces are 24% of the harmonic ones. The strongest bonds set that figure, which says little of a loosely held atom. Over all the modes, most of which carry little heat, the phonons' widths are on average 33.1% of their frequencies, and would be 7.8% without four-phonon scattering. Four-phonon collisions make 39% of the scattering of those that carry the heat.", "Half of the heat is carried by phonons below 55 cm⁻¹, and nine tenths below 193, in a spectrum that reaches 3590 and whose widest gap runs from 1688 to 3509. Half is carried by free paths of over 4.6 nm, in modes that hold 0.37% of the heat capacity. Half is carried by phonons that are faster than 3.1 km/s, and half by those that live longer than 1.4 ps. These medians follow whichever modes still carry the heat, so more scattering can raise them.", "By frequency, in steps of 50 cm⁻¹ from zero, the shares of the heat are 31, 50, 5, 4, 2, 1, 2, 0 and 0%, with 5% above 450. By branch, counted from the lowest at each wavevector, the first 6 carry 22, 24, 17, 2, 2 and 9%, and the other 204 together 25%.", "These are the 8 modes with the largest shares of the heat on this mesh of 75 wavevectors, each with its number of equivalent wavevectors, its frequency, speed and lifetime, and their joint share: branch 3 at q = (1/5, 0, 0), ×6, 51 cm⁻¹, 5.5 km/s, 2.0 ps, 16.0%; branch 2 at q = (1/5, 0, 1/3), ×12, 48 cm⁻¹, 3.2 km/s, 1.6 ps, 8.9%; branch 6 at q = (0, 0, 1/3), ×2, 73 cm⁻¹, 6.5 km/s, 1.5 ps, 7.5%; branch 2 at q = (1/5, 0, 0), ×6, 32 cm⁻¹, 3.4 km/s, 2.2 ps, 6.7%; branch 1 at q = (1/5, 0, 0), ×6, 27 cm⁻¹, 2.9 km/s, 2.5 ps, 5.5%; branch 1 at q = (1/5, 1/5, 1/3), ×12, 58 cm⁻¹, 2.8 km/s, 1.5 ps, 4.6%; branch 11 at q = (2/5, 0, 0), ×6, 99 cm⁻¹, 4.8 km/s, 0.99 ps, 4.6%; branch 1 at q = (1/5, 1/5, 0), ×6, 50 cm⁻¹, 3.2 km/s, 2.1 ps, 4.5%. The modes nearest Γ also stand for the longer waves that the mesh misses, so their shares, and those of the lowest frequencies, depend on the mesh. The four-phonon rates are sampled at random, so the lifetime and share of a mode that is scattered mostly that way can be far off.", "It would be 24% higher without four-phonon scattering, the same with one isotope of each element, and the same by relaxation times. Tunnelling between modes gives 79% of it, or 1.2 W/(m K), which is left out of the shares of the heat above. Our own correction for the longest sound waves, which phono3py's mesh samples poorly, gives 4% of the conductivity. In grains of 100 nm, whose walls scatter every phonon, it is 1.47 W/(m K), or 99% as much. That includes 1.2 W/(m K) of tunnelling, which was calculated again with the walls' scattering added to the modes' widths. Of the heat in those grains, tunnelling aside, half is carried below 58 cm⁻¹ and nine tenths below 216, and the lowest three branches carry 62%. With tunnelling, the conductivity within such a grain is 1.29 W/(m K) along a, 1.29 along b and 1.83 along c. Tunnelling isn't calculated again for the mean values without four-phonon scattering and with one isotope of each element, but is held at 1.2 W/(m K).", "By the fitted force constants, the lowest optical mode at Γ is 58 cm⁻¹, moving the atoms mostly perpendicular to c, with 82% of its kinetic energy on O (66% on O4) and 16% on Ca; and the lowest mode of the waves that double the cell, at M, is 52 cm⁻¹, moving the atoms mostly perpendicular to c, with 57% of its kinetic energy on O (27% on O4 and 20% on O3), 20% on Ca and 12% on Mn. A mode can be low because its atoms are heavy, so these shares needn't show which atom is held most loosely.", "At 600 K its phonons are strongly damped. Heat then also shifts their frequencies, which is left out, and can change the value by a third or more. The widths and the four-phonon share may be too high, and the conductivity too low, since the crystal has stiff bonds, with phonons up to 3590 cm⁻¹, and where such bonds swing, as in a molecular ion, this method can overstate four-phonon scattering. Hydrogen's zero-point motion is large, and its effect on the force constants is left out. In our test, r²SCAN gave LiH 1.5 times its measured conductivity, and NaH 3 times a pressed pellet's.", "A separate calculation of its harmonic spectrum, by frozen waves, found no imaginary mode at its own wavevectors.", "The remaining notes are on the crystal's structure and ground state.", "The magnetic order is undecided, since the lowest states are too close to rank with confidence.", "The gap depends on the order: in r²SCAN+U and on the same k-points, another state, with a net moment of 3.0 μB per formula unit, has a gap that is 0.18 eV narrower."]}, "run_times": {"this_property": ["Drawing of randomly displaced supercells: 6 s on 4 vCPUs (AMD EPYC).", "r²SCAN+U single point, 24 runs (spin-polarised): from 18 s (280 atoms, 1 k-point) to 2.4 min (350 atoms, 4 k-points) on 16 vCPUs, summing to 24 min.", "PBEsol+U single point, 2 runs (70 atoms, spin-polarised): 16 s (3×3×3 k-mesh) and 23 s (100 k-points) on 16 vCPUs (AMD EPYC).", "PBEsol+U relaxation (70 atoms, 3×3×3 k-mesh, spin-polarised, 8 steps): 32 s on 16 vCPUs (AMD EPYC).", "PBEsol+U single point with band energies, 2 runs (70 atoms, 100 k-points, spin-polarised): 41 s (bands at 27 k-points) and 56 s (bands at 35 k-points) on 16 vCPUs (AMD EPYC).", "PBEsol+U DFPT permittivity and Born charges with their ground state (70 atoms, 48 k-points, further k-points of its own for the field's response, spin-polarised): 1.8 min on 16 vCPUs (AMD EPYC).", "phono3py and FourPhonon, phonon Boltzmann transport with three-phonon scattering and randomly sampled four-phonon processes, after a fit of force constants to given forces (70 atoms, 75 three-phonon q-points): 12 min on 16 vCPUs (AMD EPYC).", "Together these used 11 vCPU-hours."]}}